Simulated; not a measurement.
{"guest": "F", "face": "tetragonal WSi₂(112)", "about": "F in place of Si, from the face inwards. That bears on whether it gathers at the face of a growing film of WSi2, or is buried in it. The face was cut from the crystal with a = 3.23, c = 7.86 Å, with Si outermost. Its outer atoms shift off their symmetric places, in patterns that lie within 0.02 eV a cell of one another.", "method": "Plane-wave PAW DFT in VASP 6.6.1, with its usual datasets at 450 eV. rev-vdW-DF2 made the structures, from the proposals of the learned potential PET-MAD. RPBE, BEEF-vdW and r²SCAN+rVV10 are single points on those, with all lengths scaled to each one's own lattice. The face is an ideal one, in a small cell with no other defect, and energies are electronic unless they say otherwise. The slab is W20Si48, 10.4 Å thick with its lowest 20 atoms held, in a cell of 0.83 nm² by 24 Å. Its k-mesh is 3×2 shifted for structures and 4×4 shifted for energies, which are extrapolated from a Gaussian smearing of 0.2 eV, and have a dipole correction. The slab's runs have no spin, and each state was tested for a magnet from one start in rev-vdW-DF2. Against rev-vdW-DF2's, lengths are +0.5% in RPBE, +0.0% in BEEF-vdW, -0.6% in r²SCAN+rVV10. The guest is counted from HF less ½ H2, in the gas, and the atom that it replaces from solid Si, which needn't be in equilibrium with this compound.", "search": "One Si atom was replaced in each of 4 of its planes. At each site, PET-MAD relaxed 32 starts up to 1.5 Å off the site, and DFT the lowest one or two that stayed within 2.4 Å of it and left the other atoms on theirs. Any structure in which whole planes of the film had slid was set aside, even if lower, since these values are for the unfaulted film. The guest may be lower between the atoms, on top of the face, or where a neighbour has filled the site, none of which is sought here, and nor is any barrier.", "known_errors": ["Our check against measurements, mostly quoted ones, had only lone atoms in pure metals, with no halogen and only two on a lattice site. It added the interstitials' zero-point energies. For the deepest H's energy against the enthalpy of solution in the bulk, in 14 cases (H), rev-vdW-DF2 was off by a mean 0.11 eV (24% of their mean size), and by 21% in the changes between them, which met our mark. The first figure is 42% in RPBE, 52% in BEEF-vdW and 23% in r²SCAN+rVV10. For the face's state against the deepest, beside the enthalpy of segregation, in 15 cases (C, S, Si and H), rev-vdW-DF2 was off by a mean 0.29 eV (23% of their mean size), and by 56% in the changes between them, which missed our mark. The first figure is 25% in RPBE, 25% in BEEF-vdW and 30% in r²SCAN+rVV10. Those on a lattice site were off by 0.70 eV (50%) and 0.75 eV (79%), against measurements that we had marked beforehand as weak.", "In random samples, the differences between a case's states and tops moved by a mean 0.01 eV (1% of their mean size) and at most 0.10 eV, in 174 cases, with two more k-points each way in rev-vdW-DF2. Lone atoms' formation energies then moved by a mean 0.01 eV (1% of their mean size) and at most 0.14 eV, in 171 cases. The Bader charges' grid wasn't tested.", "Our DFT code, a second code with its own datasets, differed on the energies between states and tops by a mean 0.02 eV (1% of their mean size) and at most 0.14 eV, in 122 cases, and in r²SCAN+rVV10 by a mean 0.02 eV (1% of their mean size) and at most 0.15 eV, in 122 cases. It didn't repeat the formation energies.", "On lattice sites, a larger slab moved those differences in rev-vdW-DF2 by a mean 0.11 eV (13% of their mean size) and at most 0.53 eV, in 18 cases, and the formation energies by a mean 0.09 eV (5% of their mean size) and at most 0.59 eV, in 20 cases.", "Between the atoms, a larger slab moved those differences in rev-vdW-DF2 by a mean 0.08 eV (4% of their mean size) and at most 0.37 eV, in 9 cases, and the formation energies by a mean 0.05 eV (4% of their mean size) and at most 0.20 eV, in 9 cases.", "With three times the starts, on the same potential, 1 of 119 states and 1 of 15 tops were new or over 0.05 eV lower."], "sites": [{"site_under_the_outermost_atoms_Å": 0.0, "the_guest_lies": "beside or over the vacancy, rather than in it", "formation_energy_eV": {"rev-vdW-DF2": -0.21, "RPBE": -0.05, "BEEF-vdW": -0.25, "r²SCAN+rVV10": -0.33, "range": "0.28 eV, 133% of their mean size", "signs": "agree"}, "energy_over_that_at_4.4_Å_eV": {"rev-vdW-DF2": -3.54, "RPBE": -3.8, "BEEF-vdW": -3.79, "r²SCAN+rVV10": -3.81, "range": "0.27 eV, 7% of their mean size", "signs": "agree"}, "in_rev-vdW-DF2": {"move_off_the_site_Å": 2.33, "height_over_the_clean_face's_outermost_atoms_Å": 0.84, "nearest_neighbours_Å": {"Si": [1.66]}, "bader_charge_e": -0.87, "largest_move_of_a_film_atom_Å": 0.41, "it_and_its_neighbours_Å": "F 0.00 0.00 0.84; Si -0.07 1.14 -0.37"}}, {"site_under_the_outermost_atoms_Å": 0.5, "the_guest_lies": "beside or over the vacancy, rather than in it", "formation_energy_eV": {"rev-vdW-DF2": -0.07, "RPBE": 0.13, "BEEF-vdW": -0.1, "r²SCAN+rVV10": -0.23, "range": "0.36 eV, 272% of their mean size", "signs": "differ"}, "energy_over_that_at_4.4_Å_eV": {"rev-vdW-DF2": -3.4, "RPBE": -3.62, "BEEF-vdW": -3.65, "r²SCAN+rVV10": -3.72, "range": "0.32 eV, 9% of their mean size", "signs": "agree"}, "in_rev-vdW-DF2": {"move_off_the_site_Å": 1.9, "height_over_the_clean_face's_outermost_atoms_Å": 0.61, "nearest_neighbours_Å": {"Si": [1.74]}, "bader_charge_e": -0.84, "largest_move_of_a_film_atom_Å": 0.38, "it_and_its_neighbours_Å": "F 0.00 0.00 0.61; Si -1.16 -1.13 -0.02"}}, {"site_under_the_outermost_atoms_Å": 2.5, "the_guest_lies": "in the site", "formation_energy_eV": {"rev-vdW-DF2": 3.14, "RPBE": 3.65, "BEEF-vdW": 3.44, "r²SCAN+rVV10": 3.33, "range": "0.51 eV, 15% of their mean size", "signs": "agree"}, "energy_over_that_at_4.4_Å_eV": {"rev-vdW-DF2": -0.19, "RPBE": -0.1, "BEEF-vdW": -0.1, "r²SCAN+rVV10": -0.15, "range": "0.09 eV, 67% of their mean size", "signs": "agree"}, "in_rev-vdW-DF2": {"move_off_the_site_Å": 0.59, "height_over_the_clean_face's_outermost_atoms_Å": -2.94, "nearest_neighbours_Å": {"W": [2.15, 2.19], "Si": [2.45, 2.56, 2.57]}, "bader_charge_e": -0.77, "largest_move_of_a_film_atom_Å": 0.42, "it_and_its_neighbours_Å": "F 0.00 0.00 -2.94; W 0.41 0.08 -5.05; W -1.83 1.19 -3.15; Si 0.41 -2.27 -3.76; Si 0.48 2.38 -3.74; Si 0.44 -0.05 -0.41"}}, {"site_under_the_outermost_atoms_Å": 4.4, "the_guest_lies": "in the site", "formation_energy_eV": {"rev-vdW-DF2": 3.33, "RPBE": 3.75, "BEEF-vdW": 3.55, "r²SCAN+rVV10": 3.48, "range": "0.42 eV, 12% of their mean size", "signs": "agree"}, "in_rev-vdW-DF2": {"move_off_the_site_Å": 0.54, "height_over_the_clean_face's_outermost_atoms_Å": -4.13, "nearest_neighbours_Å": {"W": [2.14], "Si": [2.47, 2.47, 2.5]}, "bader_charge_e": -0.77, "largest_move_of_a_film_atom_Å": 0.23, "it_and_its_neighbours_Å": "F 0.00 0.00 -4.13; W 0.00 -1.88 -3.11; Si 2.34 -0.70 -3.77; Si -2.34 -0.70 -3.77; Si 0.00 -1.85 -5.82"}}], "doubts": ["Some of these results are doubtful; see the notes after them."], "notes_on_the_results": {"doubts": ["The state at 0.5 Å has a whole plane of the film shifted sideways by 0.3 Å, so its energy may depend on the slab's size.", "The state at 0.5 Å isn't the lowest that was found. A structure with the guest over 2.4 Å from the site lies 0.25 eV lower, in rev-vdW-DF2 on the structures' mesh, and such structures weren't sought for themselves.", "The state at 2.5 Å isn't the lowest that was found. A structure with the guest over 2.4 Å from the site lies 2.68 eV lower, in rev-vdW-DF2 on the structures' mesh, and such structures weren't sought for themselves."]}, "run_times": ["rev-vdW-DF2 single points on a crystal at several volumes in VASP, 2 runs (2 to 3 atoms): 327 to 395 s each on 16 vCPUs (AMD EPYC, Intel Xeon).", "RPBE single points on a crystal at several volumes in VASP, 2 runs (2 to 3 atoms): 23 to 76 s each on 16 vCPUs (AMD EPYC, Intel Xeon).", "BEEF-vdW single points on a crystal at several volumes in VASP, 2 runs (2 to 3 atoms): 395 to 552 s each on 16 vCPUs (AMD EPYC).", "r²SCAN+rVV10 single points on a crystal at several volumes in VASP, 2 runs (2 to 3 atoms): 250 to 367 s each on 16 vCPUs (AMD EPYC).", "a search with the learned potential PET-MAD, 5 runs (68 atoms): 78 to 108 s each on 16 vCPUs (AMD EPYC).", "rev-vdW-DF2 relaxation of a slab in VASP, with the learned potential PET-MAD choosing the steps, 11 runs (68 atoms): 592 to 1,437 s each on 16 vCPUs (AMD EPYC, Intel Xeon).", "rev-vdW-DF2 single point on a slab in VASP, with Bader's charges by critic2, 6 runs (68 atoms): 473 to 810 s each on 16 vCPUs (AMD EPYC, Intel Xeon).", "RPBE, BEEF-vdW and r²SCAN+rVV10 single points on a slab in VASP, 5 runs (68 atoms): 2,767 to 3,528 s each on 16 vCPUs (AMD EPYC).", "rev-vdW-DF2 test for spin in VASP, 5 runs (68 atoms): 883 to 1,206 s each on 16 vCPUs (AMD EPYC).", "rev-vdW-DF2 relaxation of a molecule, and its single points in four functionals, in VASP, 2 runs (2 atoms): 132 to 278 s each on 16 vCPUs (AMD EPYC, Intel Xeon)."]}